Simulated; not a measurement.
{"formula": "La3Pd8Ga3", "space_group": "C2/m", "property": "relaxed structure and formation energy", "method": {"name": "r²SCAN", "program": "dft", "known_error": "On alloys and other crystals with few anions or none in our tests, it missed measured formation enthalpies by 0.05 eV per atom and volumes by 1.5% on average. Its competing phases and elements may have used any of our builds. Put on one zero, their energies agreed within 0.13 meV per atom in nine of ten, but about one magnetic run in fifty ended in another state."}, "notes": ["A learned potential took the relaxation's first steps, and DFT finished it. No distortion of lower symmetry was looked for, except any that an order of spins or orbitals brings, so the crystal may be unstable against one.", "The hull is built from a list of measured and predicted phases of these elements, in the same method. Most of those were relaxed by a learned potential and then loosely by DFT, which in a few left the potential's cell as it was.", "In our tests the cohesive energies of 22 transition metals missed by 0.4 eV per atom on average, and a compound carries its elements' errors in proportion.", "The states at the Fermi level are averaged over about 0.1 eV.", "A label such as La1 counts that element's sites, in the structure's order.", "The formation energy is relative to double hcp La, fcc Pd (ferromagnetic in r²SCAN, unlike the real metal; the moments lower that metal by about 10 meV per Pd atom) and α-Ga.", "Our list of phases has no other structure of this formula, so none was compared."], "structure": {"cell": {"a": 15.978, "b": 4.417, "c": 9.115, "beta": 123.15}, "sites": [["La", "2a", 0, 0, 0], ["La", "4i", 0.2947, 0, 0.326], ["Pd", "4i", 0.1177, 0, 0.3967], ["Pd", "4i", 0.1275, 0, 0.8355], ["Pd", "4i", 0.3488, 0, 0.7437], ["Pd", "4i", 0.4955, 0, 0.3254], ["Ga", "2c", 0, 0, 0.5], ["Ga", "4i", 0.3269, 0, 0.9982]], "relaxed_in": "r²SCAN", "before_relaxation": {"source": "a calculated one from the Alexandria database", "space_group": "C2/m", "cell": {"a": 16.089, "b": 4.457, "c": 9.162, "beta": 123.5}, "sites": [["La", "2a", 0, 0, 0], ["La", "4i", 0.2957, 0, 0.3249], ["Pd", "4i", 0.1208, 0, 0.4013], ["Pd", "4i", 0.1285, 0, 0.8368], ["Pd", "4i", 0.3466, 0, 0.7399], ["Pd", "4i", 0.4963, 0, 0.324], ["Ga", "2c", 0, 0, 0.5], ["Ga", "4i", 0.3273, 0, 0.9966]]}}, "values": {"formation_energy_eV_per_atom": -0.854, "energy_above_hull_meV_per_atom": 17, "cohesive_energy_eV_per_atom": 4.65, "band_gap_eV": 0.0, "states_at_fermi_level_per_eV_per_atom": 0.4, "unenhanced_sommerfeld_coefficient_mJ_per_K2_per_mol_of_atoms": 0.94, "density_g_per_cm3": 9.11, "volume_Å3_per_atom": 19.23, "magnetic_order": "none", "dimensions_of_bonding": 3, "is_polar": false, "nearest_neighbours_Å": {"Pd–Ga": 2.52, "La–Pd": 2.99}, "neighbours": {"La1": "8 Pd (2 at 3.03, 2 at 3.12 and 4 at 3.16 Å), 4 Ga at 3.53 Å and 2 La at 3.96 Å [4 more Pd at 3.73 Å]", "La2": "11 Pd at 2.99 to 3.75 Å, 5 Ga (1 at 3.30, 2 at 3.33 and 2 at 3.53 Å) and 1 La at 3.96 Å", "Pd1": "1 Ga at 2.52 Å, 4 Pd (2 at 2.75 and 2 at 2.78 Å) and 4 La (1 at 3.03, 2 at 3.06 and 1 at 3.22 Å)", "Pd2": "4 Ga (2 at 2.55, 1 at 2.59 and 1 at 2.68 Å), 2 Pd at 2.78 Å and 3 La (1 at 3.12 and 2 at 3.25 Å)", "Pd3": "1 Ga at 2.53 Å, 3 Pd (2 at 2.75 and 1 at 2.88 Å) and 5 La (2 at 2.99, 2 at 3.16 and 1 at 3.41 Å) [1 more Pd at 3.30 Å]", "Pd4": "3 Ga (2 at 2.70 and 1 at 2.71 Å), 6 Pd (4 at 2.78, 1 at 2.88 and 1 at 3.11 Å) and 2 La at 3.11 and 3.21 Å", "Ga1": "8 Pd (2 at 2.52, 2 at 2.59 and 4 at 2.70 Å)", "Ga2": "5 Pd at 2.53 to 2.71 Å, 5 La (1 at 3.30, 2 at 3.33 and 2 at 3.53 Å) and 2 Ga at 3.32 Å"}, "lowest_mixture_of_other_formulas": [{"formula": "LaPd2Ga", "space_group": "Pnma", "share_of_atoms": 0.571, "formation_energy_eV_per_atom": -0.898, "structure_is_from": "the Materials Project"}, {"formula": "LaPd4Ga", "space_group": "Cmmm", "share_of_atoms": 0.429, "formation_energy_eV_per_atom": -0.835, "structure_is_by_analogy": true}], "energy_above_that_mixture_meV_per_atom": 17}, "notes_on_the_results": {"notes": ["The relaxed crystal is itself among the listed phases, one from Alexandria.", "No lower state came from starting with parallel spins."]}, "run_times": {"relaxation_and_ground_state": ["The learned potential PET-MAD, first guess at the structure, which DFT may not use (14 atoms): 12 s on 4 vCPUs (AMD EPYC).", "r²SCAN single point, 2 runs (14 atoms): 25 s (135 k-points, light settings) and 33 s (40 k-points, spin-polarised) on 4 vCPUs (Intel Xeon).", "r²SCAN single point, 3 runs (14 atoms): from 11 s (135 k-points, spin-polarised, light settings) to 13 s (360 k-points) on 16 vCPUs (AMD EPYC), summing to 36 s.", "r²SCAN relaxation (14 atoms, 144 k-points, 5 steps): 25 s on 16 vCPUs (Intel Xeon).", "r²SCAN single point with band energies (14 atoms, 189 k-points, bands at 270 k-points): 33 s on 16 vCPUs (AMD EPYC).", "Together these used 30 vCPU-minutes."]}}